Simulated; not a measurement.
{"formula": "BaPd(PO4)2", "space_group": "C2/m", "property": "point defect", "of": {"defect": "Ba vacancy"}, "method": {"name": "HSE06 supercell at one k-point, with the atoms held where r²SCAN left them after a search in PBEsol, and corrected for its size", "program": "VASP 6.6.1, with our DFT code for the band gap and the permittivities, and pydefect 0.10.1 for the correction"}, "notes": ["Charges from +2 to −2 were calculated, in a supercell of 96 atoms whose images lie 10.6 Å apart. There, at one mean-value k-point, away from Γ, VASP relaxed 25 defect structures with PBEsol, and then, with r²SCAN, the best at each charge that the defect held. A relaxation stops, often at its first step in the second functional, once it is predicted to gain under 4 meV more in the first or 8 meV in the second, and that gain is counted. One that runs out of steps may have up to 50 meV left. The size correction (after Kumagai and Oba) uses a static permittivity of 7.2 to 12.8 by axis.", "Each charge's spin was chosen at a k-point that splits degenerate levels, and in PBEsol unless another came close there, so a higher one may be the true one. Only the nearest neighbours are listed, so longer bonds may be left out.", "In such a compound of Pd, HSE06's gap may be too wide as well as too narrow, and the levels' depths err with it.", "The remaining notes are on the crystal's structure and ground state.", "In our tests on compounds of Rh, Ir, Pd, Pt or Au with oxygen or a halogen, the gap in r²SCAN was typically 30 to 50% narrower than HSE06's, which may itself be too wide."], "caution": "Some of these results are doubtful; see the notes after them.", "structure": {"cell": {"a": 7.972, "b": 5.216, "c": 7.779, "beta": 95.59}, "sites": [["Ba", "2a", 0, 0, 0], ["Pd", "2c", 0, 0, 0.5], ["P", "4i", 0.3747, 0, 0.6963], ["O", "4i", 0.2471, 0, 0.5371], ["O", "4i", 0.3152, 0, 0.8753], ["O", "8j", 0.0098, 0.2577, 0.3118]], "relaxed_in": "r²SCAN", "starting_structure": "a calculated one from the Open Quantum Materials Database"}, "values": {"host_band_gap_eV": 2.6, "stable_charges": null, "transition_levels": [{"charges": "+1/-2", "above_valence_band_eV": null, "below_conduction_band_eV": null}]}, "ground_state": {"method": "r²SCAN", "program": "our DFT code", "energy_above_hull_meV_per_atom": 2, "magnetic_order": "none"}, "notes_on_the_results": {"notes": ["VASP then ran HSE06 on four of the defect's structures and on the perfect cell, with the atoms held. Those are the states that were stable in r²SCAN or might become so, and the hybrid hasn't tested any other charge. The valence-band top is the perfect cell's highest level, moved by r²SCAN's step from its k-point to the true top, and the gap of 2.6 eV is HSE06's by our DFT code.", "A carrier is widely spread in the hybrid. In so small a cell its exchange with itself and the size correction then make its level too deep, so that isn't settled.", "A charge of +2 isn't counted, since its last carriers are probably the band's own, which only so small a cell holds near the defect.", "As the Fermi level rises through the gap, the defect's charge seems to go from +2 to +1, then −2. (+2/+1) isn't settled, and came out 0.01 eV above the valence-band top and 2.59 eV below the conduction-band bottom. (+1/−2) isn't settled: at a charge of 0, a further hole may well be held like the one before it, but this method can't show by how much. The charge of +1 may not be stable at all, since the state at a charge of −1 may lie lower.", "Counting from the valence-band top, the study from r²SCAN's energies, in the same gap, has (+1/−2) unsettled at 0.34 eV. Not all of that study's levels are settled.", "At a charge of −2, its 10 nearest O (at first 2.77 to 3.10 Å away) move by up to 0.2 Å outwards and 0.1 Å inwards. At a charge of +1, with one unpaired electron and 80% of the atoms' spin on two O, one O atom nearby moves 1.7 Å away from the site, and then has 1 P at 1.48 Å, while 3 other O atoms move 0.9 to 1.5 Å, and two O have formed a bond of 1.27 Å. At a charge of +2, with two unpaired electrons and 57% of the atoms' spin on three O, one O atom nearby moves 1.7 Å away from the site, and then has 1 P at 1.48 Å, while 3 other O atoms move 0.9 to 1.6 Å, and two O have formed a bond of 1.27 Å.", "At a charge of +1, HSE06 leaves a force of 1.1 eV/Å, net of any in the perfect cell, on an atom, so that state might gain up to some tenths of an eV by relaxing. At a charge of +2 a carrier has a wide orbital, which in so small a cell gains up to 0.10 eV too much by exchange with itself, so it may be bound that much less.", "At a charge of +2 at least one starting structure didn't settle, or rearranged the whole cell, and is left out. At a charge of 0 or above, the vacancy's holes can bond the anions around it in many ways. So further starting structures brought those anions together, or moved one towards the empty site. The most promising new structures, if any, were also relaxed in r²SCAN, and count where it finds them clearly lower. A still lower one isn't ruled out. That near the valence-band top, and at so high a charge, (+2/+1) may not lie in the gap at all, given the error of the correction for the cell's size.", "These further numbers aren't settled. By HSE06's own states, at +2, +1, 0 and −2, (+1/−2) lies 0.40 eV above the valence-band top."], "on_the_method": {"known_error": "This sort of defect wasn't checked systematically, but donors' levels deeper than 0.1 eV were 0.3 eV from measured ones on average, and anion vacancies' 0.5 eV."}}, "run_times": {"this_property": ["Our DFT code, r²SCAN single point (12 atoms, 64 k-points): 9 s on 4 vCPUs (Intel Xeon).", "Our DFT code, HSE06 single point with band energies (12 atoms, 108 k-points, bands at 9 k-points): 4.3 min on 16 vCPUs (Intel Xeon).", "Our DFT code, r²SCAN single point with band energies (12 atoms, 108 k-points, bands at 4 k-points): 15 s on 4 vCPUs (Intel Xeon).", "Our DFT code, r²SCAN DFPT Γ-point phonons, permittivity and Born charges with their ground state (12 atoms, 96 k-points, further k-points of its own for the field's response): 31 s on 16 vCPUs (Intel Xeon).", "pydefect, finite-size charge corrections, 28 runs: 2 to 4 s each on 4 vCPUs, summing to 80 s.", "Its runs, timed or not, include those on the perfect crystal, and the semilocal search for the defect's structures."]}}